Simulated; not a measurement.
{"formula": "FeSi4P4", "space_group": "P1", "property": "point defect", "of": {"defect": "interstitial H"}, "method": {"name": "r²SCAN supercell at one k-point, searched from several starting structures in PBEsol, corrected for its size, and set against HSE06's band edges", "program": "VASP 6.6.1, with our DFT code for the band edges and the permittivity, and pydefect 0.10.1 for the correction", "known_error": "Hydrogen's levels were 0.07 eV from measured ones on average in eight semiconductors; formation energies were 0.5 eV off for Schottky and Frenkel pairs, nearly all in halides, and a like calculation of neutral oxygen vacancies was 0.8 eV off."}, "notes": ["Charges from +1 to −1 were calculated, in a supercell of 63 atoms whose images lie 9.5 Å apart. There, at one mean-value k-point, away from Γ, VASP relaxed 14 defect structures with PBEsol, and then, with r²SCAN, the best at each charge that the defect held. A relaxation stops, often at its first step in the second functional, once it is predicted to gain under 4 meV more in the first or 8 meV in the second, and that gain is counted. One that runs out of steps may have up to 50 meV left. The size correction (after Kumagai and Oba) uses a static permittivity of 16.7 to 20.0 by axis.", "H₂ is taken as no richer than at 1000 K and 1 bar, and all else is at 0 K.", "Only its likeliest places were calculated, so a lower one may have been missed. Only the nearest neighbours are listed, so longer bonds may be left out. HSE06 may make the gap of a non-magnetic compound of Fe far too wide, as it does pyrite's by over 1 eV, so levels may lie nearer one edge or both than is given. The edges' error also passes into the formation energies of charged states, and of those with a shallow or localised carrier.", "The remaining notes are on the crystal's structure and ground state.", "The gap in r²SCAN is typically 20 to 30% too narrow, by our tests."], "values": {"host_band_gap_eV": 1.87, "stable_charges": [1, -1], "transition_levels": [{"charges": "+1/-1", "above_valence_band_eV": 1.57, "below_conduction_band_eV": 0.3}], "formation_energy_with_fermi_level_at_valence_band_top_eV": {"+1": 0.11, "-1": 3.25}, "formation_energy_with_fermi_level_in_mid_gap_eV": 1.04, "growth_for_these_energies": {"favours_the_defect": "most", "chemical_potentials_from_elements_at_0_K_eV": {"H": -0.71}, "in_equilibrium_with": ["H₂ gas at 1000 K and 1 bar"]}}, "structure": {"cell": {"a": 4.873, "b": 5.545, "c": 6.06, "alpha": 85.34, "beta": 68.37, "gamma": 70.39}, "sites": [["Fe", "1a", 0, 0, 0], ["Si", "1a", 0.2385, 0.3382, 0.431], ["Si", "1a", 0.3458, 0.5999, 0.8853], ["Si", "1a", 0.681, 0.7771, 0.2165], ["Si", "1a", 0.8473, 0.9715, 0.6973], ["P", "1a", 0.1568, 0.0112, 0.3092], ["P", "1a", 0.3296, 0.2194, 0.7686], ["P", "1a", 0.6341, 0.3998, 0.1177], ["P", "1a", 0.7637, 0.6423, 0.5646]], "relaxed_in": "r²SCAN", "starting_structure": "a calculated one from the Materials Project"}, "ground_state": {"method": "r²SCAN", "program": "our DFT code", "energy_above_hull_meV_per_atom": 0, "magnetic_order": "none"}, "notes_on_the_results": {"notes": ["Aligned by the mean electrostatic potential, HSE06's valence-band top lies 0.57 eV below r²SCAN's, and its conduction-band bottom 0.01 eV above r²SCAN's, whose gap is 1.29 eV with the supercell's settings. Unless it is said below, a deep level stays put while those edges move, so its depth changes by that edge's shift.", "The level (+1/−1) takes more than one electron at once (negative U), and there the charge 0 lies 0.25 eV higher by a hydrogen-like estimate.", "At a charge of +1, it has 1 Fe at 1.49 Å and 1 Si at 1.81 Å. At a charge of −1, it has 3 Si at 1.63 to 1.96 Å."]}, "run_times": {"this_property": ["Our DFT code, r²SCAN single point (9 atoms, 75 k-points): 10 s on 4 vCPUs (Intel Xeon 6975P-C).", "Our DFT code, HSE06 single point with band energies (9 atoms, 120 k-points, bands at 8 k-points): 3.6 min on 16 vCPUs (AMD EPYC).", "Our DFT code, r²SCAN single point with band energies (9 atoms, 150 k-points, bands at 4 k-points): 14 s on 4 vCPUs (Intel Xeon 6975P-C).", "Our DFT code, r²SCAN DFPT Γ-point phonons, permittivity and Born charges with their ground state (9 atoms, 120 k-points, further k-points of its own for the field's response): 60 s on 16 vCPUs (AMD EPYC).", "pydefect, finite-size charge corrections, 14 runs: 1 to 2 s each on 4 vCPUs (AMD EPYC), summing to 15 s.", "Its runs, timed or not, include those on the perfect crystal, and any on an element, but not those behind its hull of competing phases."]}}